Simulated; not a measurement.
{"film": "amorphous InGaZnO₄", "defect": "one added H", "method": "Plane-wave PAW DFT in VASP 6.6.1, with the potentials In_d, Ga_d_GW, Zn, O and H, at 450 eV, in a periodic amorphous cell of about 72 metal atoms, made self-consistent at the one k-point (¼, ¼, ¼). Each run begins with a rough one in PBEsol, which in a charged cell gives a BRMIX warning, as it starts from neutral atoms. Every run is a single point at a structure that r²SCAN relaxed in our DFT code, in a cell that a learned potential had quenched. A defect's structure is a minimum from a search about one site. It needn't be the lowest there, nor its charge the stable one. The cell has one defect for about 100 O, and a uniform background cancels any charge. Its O are matched to the perfect film's by the least movement, which also names any vacant site, and a distance from the defect is from the nearest of that site and its H. r²SCAN and LAK are meta-GGAs, and HSE06 is a screened hybrid. A shift is a core electron's binding energy, as XPS sees it, less its element's mean in the perfect cell. An initial-state shift has no hole, and is that of the depth of r²SCAN's 1s level, for the metals too. A shift with the hole comes from the cost in total energy of taking an electron from one atom's O 1s, In 3d, Ga 2p or Zn 2p shell and out of the cell, while the valence electrons relax, without spin, and the atoms and the other core electrons are held. That cost less the 1s level's depth is set against its mean over eight O, or two atoms of that metal, drawn at random from the perfect cell, and the difference is added to the initial-state shift. A defect's cell is aligned with the perfect one on the levels of the half of the atoms that lie furthest from the defect. The atoms described are any hydroxyl's O, the nearest metal to any H on metal and, where electrons are trapped, the nearby metal or pair of metals whose spheres gain most s electrons in r²SCAN. Beside an H, those must also match the metals that hold the electrons in our DFT code. If that leaves no O or no metal, the most changed one is added, which is that within 4 Å whose 1s level the defect moves most, up or down. In, Ga and Zn count as bonded to O within 2.65, 2.35 and 2.5 Å, and to H within 2.45, 2.2 and 2.25, and H to O within 1.3.", "film's_making": "The film is modelled by 8 cubic, periodic and stoichiometric cells of 168 atoms, with no surface and no hydrogen of their own. A learned potential cooled each from a melt, at 10 K/ps from 1,900 to 700 K, at no pressure. r²SCAN relaxed the cells to zero pressure, though a cube keeps a shear stress of about 1 GPa, and aged them: it put a vacancy (neutral, and +2) or a proton at each O, or a hydride beside each metal atom, relaxed, undid that and relaxed again, and kept any form that was over 0.04 eV lower with no O–O or metal–metal bond. A wider search can still find lower ones. A sputtered or ALD film isn't made so, and its structure may differ.", "known_errors": "An initial-state shift can have the wrong sign beside a defect: in our first 450 or so defects, r²SCAN's hole added 0.4 to 1.0 eV at a hydroxyl, and took 0.3 to 1.0 eV from a metal with trapped electrons, 0.2 ± 0.1 from a hydride's metal and 0.1 ± 0.2 from an O beside a vacancy. Beside a charged defect that was alone, with no free carriers, the shifts would be roughly 0.2 eV higher for each positive charge and lower for each negative one, which can be 100% of them, and that isn't added. The few drawn atoms leave the zero of the shifts with a hole unsure by about 0.04 eV, or 8% of a shift of 0.5 eV. In five defects' cells, a cutoff of 600 eV or four k-points moved r²SCAN's shifts by at most 0.01 eV, or 2% of their mean size. Between gases, such shifts were within about 5% of those of PySCF with all electrons, though each metal had only two or three gases. No larger cell was tried, and no second code has repeated a film.", "lab_check": "Against hydroxyls' measured O 1s shifts in eight crystalline hydroxides and oxyhydroxides, r²SCAN's were 14% (0.16 eV) off on average, mostly too small, which passes our bar of 25%. LAK's and HSE06's were 12% off. In amorphous InGaZnO₄, ZnGa₂O₄ and ZnAl₂O₄, seven separations of O 1s from a metal's line, less the same in that metal's own oxide, were 92% (0.23 eV) off in r²SCAN, which misses that bar, though the sources themselves scatter by 0.1 to 0.3 eV. The shifts of metal–metal bonds in GaSe and InSe had the right sign and were 33% too small, but are too few for a test. No shift at a vacancy or a hydride was checked.", "series": "XPS shifts: added H atoms in amorphous InGaZnO₄", "cell": {"name": "cell 6, site 132", "atoms_with_no_defect": "In24 Ga24 Zn24 O96", "side_Å": 12.75, "film's_density_g/cm³": 5.84}, "charge": "−1", "hydrogen_is": "H on metal", "atoms_within_4_Å_of_the_defect_or_described_below,_by_their_numbers_in_this_cell,_xyz_in_Å": "H 168: 0.00 0.00 0.00; Zn 70: 1.12 1.06 -0.65; Zn 63: -1.59 0.76 -0.32; In 20: -0.02 -1.68 -1.35; O 154: 1.95 -0.75 -1.18; O 132: -1.82 0.25 1.62; Zn 55: -0.38 -1.06 2.18; O 133: -1.90 -0.82 -1.42; O 81: -0.53 2.50 -0.63; O 93: -0.27 -2.53 0.80; O 138: 1.56 -0.38 2.21; O 76: 1.65 2.19 0.90; In 23: 2.99 -0.81 0.66; Ga 34: 1.47 1.47 2.59; O 82: 1.68 1.78 -2.40; Zn 67: -0.22 2.63 -2.56; O 115: 0.47 -0.91 -3.55; Ga 46: 0.52 3.68 0.44; Zn 71: -3.42 -0.78 1.43; O 117: -3.20 1.91 -0.71; Ga 45: -2.27 1.85 2.55; O 86: -0.06 1.58 3.63; Zn 64: 2.42 -0.22 -3.15", "about_this_form": ["This form came from a search for H on metal, which usually isn't the lowest at this charge: in r²SCAN a hydroxyl beside a metal–metal bond is often lower."], "atoms": [{"line": "O 1s of atom 133", "is": "the most changed O within 4 Å", "neighbours_(and_how_many_O_each_metal_has)": "Zn at 1.95 Å (4 O), In at 2.07 Å (5 O), In at 2.12 Å (6 O)", "from_the_defect_Å": 2.51, "in_the_perfect_film": "Zn at 1.89 Å (4 O), In at 2.05 Å (5 O), In at 2.19 Å (6 O)", "moved_from_there_Å": 0.11, "initial-state_shift_in_r²SCAN_eV": -0.75, "of_which_the_change_from_the_perfect_film_eV": -0.4, "shift_with_the_hole_eV": {"r²SCAN": -0.95, "LAK": -0.95, "HSE06": -0.99}}, {"line": "Zn 2p of atom 70", "is": "the nearest metal to an H on metal", "neighbours": "O at 1.97, 1.99, 2.06 and 2.19 Å; H at 1.68 Å; nearest metal Zn at 2.75 Å", "from_the_defect_Å": 1.68, "in_the_perfect_film": "O at 1.89, 1.95, 1.99 and 2.01 Å; nearest metal Zn at 2.80 Å", "moved_from_there_Å": 0.17, "initial-state_shift_in_r²SCAN_eV": 0.49, "of_which_the_change_from_the_perfect_film_eV": 0.06, "shift_with_the_hole_eV": {"r²SCAN": 0.14, "LAK": 0.12, "HSE06": 0.12}}], "other_atoms_within_4_Å": {"columns": "the atom (and its neighbours), its distance from the defect in Å, its initial-state shift in r²SCAN, and the change in that from the perfect film, in eV", "rows": ["Zn 63 (4 O and 1 H, was 4 O) 1.79 -0.01 -0.15", "In 20 (5 O and 1 H, was 5 O) 2.16 0.28 -0.03", "O 154 (In2Zn2, was In2Zn) 2.40 0.03 -0.34", "O 132 (GaZn3) 2.45 0.40 -0.20", "Zn 55 (4 O) 2.46 0.21 0.01", "O 81 (InGaZn3) 2.63 -0.13 -0.35", "O 93 (In2GaZn) 2.67 0.41 -0.10", "O 138 (InGaZn2) 2.74 0.74 0.03", "O 76 (Ga2Zn) 2.89 0.14 0.04", "In 23 (5 O) 3.17 0.32 0.05", "Ga 34 (4 O) 3.33 0.22 0.01", "O 82 (GaZn3) 3.43 0.11 -0.09", "Zn 67 (5 O) 3.68 -0.50 -0.02", "O 115 (In2GaZn) 3.70 -0.03 -0.23", "Ga 46 (5 O, was 6 O) 3.74 -0.03 -0.06", "Zn 71 (4 O) 3.79 0.09 -0.11", "O 117 (In2GaZn) 3.80 0.30 -0.07", "Ga 45 (4 O, was 5 O) 3.88 -0.04 -0.14", "O 86 (GaZn2, was Ga2Zn2) 3.96 -0.04 -0.21", "Zn 64 (6 O, was 5 O) 3.98 -0.18 -0.27"]}, "initial-state_shifts_in_r²SCAN_of_the_cell's_96_O": {"mean_change_from_the_perfect_film_of_the_11_within_4_Å_eV": -0.18, "greatest_eV": {"here": 0.82, "at_the_same_sites_in_the_perfect_film": 0.78}, "number_over_+0.8_eV": {"here": 1, "at_the_same_sites_in_the_perfect_film": 0}}, "rough_addition_to_the_shifts_beside_the_defect_if_it_were_alone,_with_no_background_or_free_carriers,_as_a_point_charge_in_the_film's_calculated_static_permittivity_eV": -0.2, "mean_seconds_for_one_hole_on_16_vCPUs,_with_the_last_two_starting_from_r²SCAN's_orbitals": {"the start in PBEsol": 246, "r²SCAN": 396, "LAK": 423, "HSE06": 2375}, "run_times": ["r²SCAN ground state, with core levels and field gradients, in VASP, 2 runs (168 to 169 atoms): 497 to 534 s each on 16 vCPUs (AMD EPYC, Intel Xeon).", "single points with a core hole in r²SCAN, then LAK, then HSE06, in VASP, 2 runs (169 atoms): 3,417 to 3,467 s each on 16 vCPUs (Intel Xeon).", "LAK ground state, with core levels and field gradients, in VASP (169 atoms): 681 s on 16 vCPUs (Intel Xeon).", "HSE06 ground state, with core levels and field gradients, in VASP (169 atoms): 3,051 s on 16 vCPUs (AMD EPYC)."]}